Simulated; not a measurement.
{"formula": "TlGdMo2O8", "space_group": "P-3m1", "property": "orbital make-up of the electronic states", "method": {"name": "r²SCAN, with Löwdin's projections of the states", "program": "our DFT code", "known_error": "In our tests on 61 crystals, our DFT code and VASP agreed within 0.05 eV on a centre and 1 point on a share nine times in ten, but another choice of orbitals often changes a share by 10 to 60% of itself, and typically moves a centre by 0.1 eV, or by 0.3 for an early metal's d and 0.7 for a metal's p."}, "notes": ["Our DFT code projects the states on free atoms' orbitals, made orthogonal by Löwdin's method, and our own script averages over energy, so counts and shares are approximate.", "A shell's centre is the mean energy of the middle 80% of its filled states, over all its element's atoms, and its marks are the means around their 10% and 90% points. Its count includes its share of the bonds, so a formally empty shell has one too.", "What a shell has below the lowest energy that is counted, as in the 2s bands of N, O and F, is left out, so its count can be short.", "r²SCAN puts Gd's filled 4f states about 3 eV too high, and its empty ones too low.", "Energies are from the valence-band top, and states are counted down to −12 eV, or −17 for Tl 6s. A shell may have gaps between its marks, so its centre is a mean and needn't be a level. Weight in a distant band can pull a mark far out, and the centre too.", "The shares of the highest filled and the lowest empty state are means over any states that are degenerate with them. Those within 0.3 eV can differ, since a flatter band nearby can outweigh that state.", "The rest of the states lies in shells that aren't named, such as most elements' outer s, or in no orbital, as between the atoms. Most metals' empty p shells aren't projected on, so their neighbours' counts and shares take in part of that weight.", "The d shell of Gd is wide enough to take in part of the neighbours' states, so its weight in the filled states can be too high.", "These states are calculated without spin–orbit coupling, which would split Gd 4f and Tl 6p.", "The remaining notes are on the crystal's structure and ground state.", "In a wide-gap oxide of Ti, V, Nb, Ta, Mo or W, the gap in r²SCAN is typically 0 to 15% below the measured edge of absorption, by our tests.", "r²SCAN can choose the wrong magnetic order, or give one to a crystal that really has none."], "caution": "The crystal's structure or ground state is in some doubt; see the notes after the results.", "structure": {"cell": {"a": 6.015, "c": 7.584}, "sites": [["Tl", "1a", 0, 0, 0], ["Gd", "1b", 0, 0, 0.5], ["Mo", "2d", "1/3", "2/3", 0.2359], ["O", "2d", "1/3", "2/3", 1.0091], ["O", "6i", 0.1716, 0.8284, 0.3128]], "relaxed_in": "r²SCAN", "starting_structure": "a calculated one from the Open Quantum Materials Database"}, "values": {"filled_shells": {"Tl 6s": {"electrons_per_atom": 1.9, "centre_eV": -1.96, "lower_mark_eV": -4.4, "upper_mark_eV": -0.2}, "Tl 6p": {"electrons_per_atom": 0.4, "centre_eV": -2.45, "lower_mark_eV": -4.0, "upper_mark_eV": -0.9}, "Gd 5d": {"electrons_per_atom": 1.1, "centre_eV": -2.78, "lower_mark_eV": -4.2, "upper_mark_eV": -1.1}, "Gd 4f": {"electrons_per_atom": 7.1, "centre_eV": -1.93, "lower_mark_eV": -2.4, "upper_mark_eV": -1.2}, "Mo 4d": {"electrons_per_atom": 3.4, "centre_eV": -3.55, "lower_mark_eV": -4.2, "upper_mark_eV": -2.6}, "O 2p": {"electrons_per_atom": 4.7, "centre_eV": -1.83, "lower_mark_eV": -3.9, "upper_mark_eV": -0.5}}, "shares_within_0.3_eV_of_the_valence_band_top_percent": {"O 2p": 68, "Tl 6s": 25, "Gd 4f": 3, "Mo 4d": 1, "the rest": 3}, "shares_within_0.3_eV_of_the_conduction_band_bottom_percent": {"Mo 4d": 51, "O 2p": 25, "Gd 5d": 15, "Tl 6p": 4, "Gd 4f": 1, "the rest": 3}, "shares_of_the_highest_filled_state_percent": {"O 2p": 68, "Tl 6s": 26, "Gd 4f": 2, "the rest": 3}, "shares_of_the_lowest_empty_state_percent": {"Mo 4d": 52, "O 2p": 20, "Gd 5d": 20, "Tl 6p": 7, "the rest": 2}, "other_spins_edge_below_the_valence_band_top_eV": 0.07, "other_spins_edge_above_the_conduction_band_bottom_eV": 0.12, "top_and_bottom_have_opposite_spins": false}, "ground_state": {"method": "r²SCAN", "program": "our DFT code", "energy_above_hull_meV_per_atom": 39, "magnetic_order": "ferromagnetic", "kind_of_order_is_decided_in_this_method": false}, "notes_on_the_results": {"notes": ["The remaining notes are on the crystal's structure and ground state.", "The crystal lies 39 meV per atom above another structure of this formula, one from the Materials Project in space group Pbcn.", "The magnetic order is undecided, since the lowest states are too close to rank with confidence.", "The gap depends on the order: in r²SCAN and on the same k-points, another state, with opposed spins and no net moment, has a gap that is 0.08 eV wider."]}, "run_times": {"this_property": ["Our DFT code, r²SCAN single point with density of states (12 atoms, 100 k-points, 968-point k-mesh for the density of states, spin-polarised): 39 s on 16 vCPUs (Intel Xeon)."]}}